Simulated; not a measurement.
{"formula": "Ba2MnTiS6", "space_group": "R-3m", "property": "electric field gradients and quadrupole couplings", "method": {"name": "r²SCAN", "program": "dft", "known_error": "In our tests on 74 crystals, none a known magnet or with a U, 83 quadrupole couplings lay typically 10% from the measured ones, but small ones can be far off, and in four salts with nearly degenerate d orbitals Fe's Mössbauer splittings were mostly 1.6 to 3 times too large."}, "notes": ["The gradients are for atoms at rest. Vzz is the tensor's principal value of largest size. A coupling is the size of eQVzz/h, for the isotope's tabulated quadrupole moment Q (Stone, IAEA, INDC(NDS)-0833, 2021). A site's number counts its element's sites in the structure's order.", "The gradients are those of the magnetic state, whose order, uneven filling of the orbitals or slight distortion can give a site a gradient or an asymmetry that the structure's symmetry forbids. Where it makes a site's atoms differ, the largest is given. An NQR line leaves out the hyperfine field of that order, which would split it.", "The remaining notes are on the crystal's structure and ground state.", "r²SCAN can choose the wrong magnetic order, or give one to a crystal that really has none."], "caution": "Some of these results are doubtful; see the notes after them.", "values": {"sites": {"Ba1": {"Vzz_1e21_V_per_m2": 3.37, "asymmetry": 0.01, "isotope": "137Ba", "quadrupole_coupling_size_MHz": 19.2, "highest_NQR_line_MHz": 9.62}, "Ba2": {"Vzz_1e21_V_per_m2": 3.84, "asymmetry": 0.01, "isotope": "137Ba", "quadrupole_coupling_size_MHz": 21.9, "highest_NQR_line_MHz": 11.0}, "Mn1": {"Vzz_1e21_V_per_m2": -0.128, "asymmetry": 0.42, "Vzz_axis": "at 44° to its shortest bond (to S)", "isotope": "55Mn", "quadrupole_coupling_size_MHz": 1.02, "highest_NQR_line_MHz": 0.298}, "Mn2": {"Vzz_1e21_V_per_m2": -0.96, "asymmetry": 0.03, "Vzz_axis": "along c", "isotope": "55Mn", "quadrupole_coupling_size_MHz": 7.65, "highest_NQR_line_MHz": 2.29}, "Ti": {"Vzz_1e21_V_per_m2": -0.79, "asymmetry": 0.04, "isotope": "49Ti", "quadrupole_coupling_size_MHz": 4.74, "highest_NQR_line_MHz": 1.02}, "S1": {"Vzz_1e21_V_per_m2": -7.5, "asymmetry": 0.93, "isotope": "33S", "quadrupole_coupling_size_MHz": 12.6, "highest_NQR_line_MHz": 7.15}, "S2": {"Vzz_1e21_V_per_m2": 8.71, "asymmetry": 0.12, "isotope": "33S", "quadrupole_coupling_size_MHz": 14.6, "highest_NQR_line_MHz": 7.33}}}, "structure": {"cell": {"a": 6.772, "c": 33.907}, "sites": [["Ba", "6c", 0, 0, 0.1223], ["Ba", "6c", 0, 0, 0.2955], ["Mn", "3a", 0, 0, 0], ["Mn", "3b", 0, 0, 0.5], ["Ti", "6c", 0, 0, 0.4142], ["S", "18h", 0.1602, 0.8398, 0.4586], ["S", "18h", 0.1633, 0.8367, 0.0406]], "relaxed_in": "r²SCAN", "starting_structure": "a calculated one from the Alexandria database"}, "ground_state": {"method": "r²SCAN", "program": "dft", "energy_above_hull_meV_per_atom": 55, "magnetic_order": "antiferromagnetic"}, "notes_on_the_results": {"notes": ["At Mn1, a coarser mesh of k-points changes the gradient by 6%.", "By Löwdin's projections, Mn1's d orbitals hold 5.39 electrons, and dxy + dx²−y² − (dxz + dyz)/2 − dz² is 0.00, with z along the axis of Vzz; Mn2's d orbitals hold 5.43 electrons, and dxy + dx²−y² − (dxz + dyz)/2 − dz² is −0.02, with z along the axis of Vzz. These counts move charge from anions to cations, so they compare only between sites with like neighbours, and to about 0.03 electron. A positive imbalance makes Vzz more positive, but uneven p orbitals, which aren't counted, often outweigh it.", "Where the asymmetry is near 1, Vzz's sign and axis say little.", "The remaining notes are on the crystal's structure and ground state.", "Calculated moments can open a gap as narrow as this crystal's in one that is really a metal, as r²SCAN's do in TaSe₂, though a real gap may also be wider."]}, "run_times": {"this_property": ["r²SCAN single point with electric field gradients, 2 runs (40 atoms, spin-polarised): 63 s (54 k-points) and 2.7 min (120 k-points) on 16 vCPUs (AMD EPYC).", "r²SCAN single point (40 atoms, 128 k-points, spin-polarised): 3.1 min on 16 vCPUs (AMD EPYC).", "Together these used 1.8 vCPU-hours."]}}